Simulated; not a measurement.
{"formula": "Mg4AgAu5", "space_group": "P4/mmm", "property": "Mössbauer parameters", "of": {"nucleus": "197Au"}, "method": {"name": "r²SCAN", "program": "dft", "known_error": "Those of linear gold(I) were 11 to 38% too small, and those of square-planar gold(III) up to 1.9 mm/s off, most of all where the measured one is near zero."}, "notes": ["Spin–orbit coupling is left out, which can move the gradients at and beside Au. In our tests it moved some heavy elements' by next to nothing, and Bi's in Bi₂Se₃ by over half.", "The line was fitted to shifts from −1.47 to +2.45 mm/s, so one outside that range may be further off."], "caution": "Some of these results are doubtful; see the notes after them.", "values": {"sites": {"Au1": {"isomer_shift_mm_per_s": null, "quadrupole_splitting_mm_per_s": -0.03}, "Au2": {"isomer_shift_mm_per_s": null, "quadrupole_splitting_mm_per_s": -0.1, "Vzz_1e21_V_per_m2": -0.98, "asymmetry": 0, "Vzz_axis": "along c"}, "Au3": {"isomer_shift_mm_per_s": null, "quadrupole_splitting_mm_per_s": -0.18, "Vzz_1e21_V_per_m2": -1.69, "asymmetry": 0, "Vzz_axis": "along c"}}}, "structure": {"cell": {"a": 3.274, "c": 16.309}, "sites": [["Mg", "2g", 0, 0, 0.1983], ["Mg", "2g", 0, 0, 0.3995], ["Ag", "1a", 0, 0, 0], ["Au", "1d", 0.5, 0.5, 0.5], ["Au", "2h", 0.5, 0.5, 0.1046], ["Au", "2h", 0.5, 0.5, 0.2997]], "relaxed_in": "r²SCAN", "starting_structure": "a calculated one from the Alexandria database"}, "ground_state": {"method": "r²SCAN", "program": "dft", "energy_above_hull_meV_per_atom": 6, "magnetic_order": "none"}, "notes_on_the_results": {"notes": ["The parameters are for atoms at rest. Velocities are for the γ ray of 77.3 keV. The splitting has the sign of eQVzz, for the ground level's tabulated quadrupole moment Q of +547 mb (Stone, IAEA, INDC(NDS)-0833, 2021). A site's number counts its element's sites in the structure's order.", "At Au1 the isomer shift comes out as +4.26 mm/s.", "At Au1, a coarser mesh of k-points changes the quadrupole splitting by 0.01 mm/s.", "So its gradient, in 10²¹ V/m², isn't given as a value: Vzz = −0.31 along c and η = 0.", "At Au2 the isomer shift comes out as +3.01 mm/s.", "At Au2, a coarser mesh of k-points changes the quadrupole splitting by 0.01 mm/s.", "At Au3 the isomer shift comes out as +4.24 mm/s.", "At Au3, a coarser mesh of k-points changes the quadrupole splitting by 0.02 mm/s.", "By Löwdin's projections in the DFT code, Au1's d orbitals hold 9.83 electrons, and dxy + dx²−y² − (dxz + dyz)/2 − dz² is 0.00, with z along the axis of Vzz; Au2's d orbitals hold 9.83 electrons, and dxy + dx²−y² − (dxz + dyz)/2 − dz² is 0.00, with z along the axis of Vzz; Au3's d orbitals hold 9.83 electrons, and dxy + dx²−y² − (dxz + dyz)/2 − dz² is 0.00, with z along the axis of Vzz. These counts move charge from anions to cations, so they compare only between sites with like neighbours, and to about 0.03 electron. A positive imbalance makes Vzz more positive, but uneven p orbitals, which aren't counted, often outweigh it.", "The isomer shift is against a source in Pt, from the density at the nucleus by a straight line that is fitted to the measured shifts of 12 sites. It misses those by nearly a fifth of their range, so the shift isn't given as a value."]}, "run_times": {"this_property": ["r²SCAN single point with electric field gradients (10 atoms, 2,352 k-points): 49 s on 4 vCPUs (Intel Xeon).", "r²SCAN single point with electric field gradients on a coarser k-mesh as a check (10 atoms, 1,176 k-points): 77 s on 4 vCPUs (Intel Xeon).", "r²SCAN single point (10 atoms, 484 k-points): 22 s on 4 vCPUs (AMD EPYC).", "Together these used 9.9 vCPU-minutes."]}}